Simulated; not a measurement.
{"formula": "CsIn2NpBr6", "space_group": "R3", "property": "Mössbauer parameters", "of": {"nucleus": "237Np"}, "method": {"name": "r²SCAN", "program": "dft", "known_error": "In our tests its isomer shifts missed 6 measured ones by 6 mm/s on average, of a range of 92."}, "notes": ["The parameters are for atoms at rest. They are calculated with harder PAW data than usual. Velocities are for the γ ray of 59.54 keV. They are calculated without the U, on the structure and in the magnetic order that r²SCAN+U gave. The coupling is eQVzz, for the ground level's tabulated quadrupole moment Q of +3886 mb (Stone, IAEA, INDC(NDS)-0833, 2021).", "The isomer shift is against NpAl₂, from the density at the nucleus by a straight line that is fitted to the measured shifts of 6 sites. So few sites, of which only one is in a metal, make the known error itself unsure. The one of Np(VI) was missed by 16 mm/s when it was left out of the fit. We haven't compared this nucleus's calculated couplings with measured ones.", "Spin–orbit coupling is left out, which can move the gradients at and beside In and Np. In our tests it moved some heavy elements' by next to nothing, and Bi's in Bi₂Se₃ by over half.", "The gradients are those of the magnetic state, whose order, uneven filling of the orbitals or slight distortion can give a site a gradient or an asymmetry that the structure's symmetry forbids.", "The remaining notes are on the crystal's structure and ground state.", "The ground state's moments on neptunium are the spins alone, without the orbital moments that spin–orbit coupling brings. The real moments on neptunium, and their order, may be quite different, or they may vanish.", "r²SCAN+U can choose the wrong magnetic order, or give one to a crystal that really has none."], "caution": "The crystal's structure or ground state is in some doubt; see the notes after the results.", "structure": {"cell": {"a": 8.317, "c": 21.296}, "sites": [["Cs", "3a", 0, 0, 0], ["In", "3a", 0, 0, 0.207], ["In", "3a", 0, 0, 0.7219], ["Np", "3a", 0, 0, 0.5216], ["Br", "9b", 0.0585, 0.357, 0.1159], ["Br", "9b", 0.0939, 0.7153, 0.2797]], "relaxed_in": "r²SCAN+U (U = 1 eV on Np)", "starting_structure": "a calculated one from the Alexandria database"}, "values": {"sites": {"Np": {"isomer_shift_mm_per_s": 29, "quadrupole_coupling_mm_per_s": null}}}, "ground_state": {"method": "r²SCAN+U", "program": "dft", "energy_above_hull_meV_per_atom": 50, "magnetic_order": "ferromagnetic", "kind_of_order_is_decided_in_this_method": false}, "notes_on_the_results": {"notes": ["At Np the calculation gives a quadrupole coupling eQVzz of −15.65 mm/s, from Vzz = −8.00 along c and η = 0, with Vzz in 10²¹ V/m².", "No quadrupole coupling is given as a value, since the f shell may be partly filled, and this calculation can't be relied on for which of its orbitals are filled.", "No hyperfine field is given, since at Np it usually comes mostly from the 5f electrons' orbital moment, which needs spin–orbit coupling.", "The remaining notes are on the crystal's structure and ground state.", "The magnetic order is undecided, since the lowest states are too close to rank with confidence. The spins lie 8.3 Å or more apart and hardly couple, so they would be paramagnetic at all but the lowest temperatures.", "The gap depends on the order: in r²SCAN+U and on the same k-points, another state, with opposed spins and no net moment, has a gap that is 0.08 eV wider.", "The electrons with a U may settle in several states, and this is the lowest that a search found in this cell."]}, "run_times": {"this_property": ["r²SCAN single point (10 atoms, 3×3×3 k-mesh, spin-polarised): 97 s on 4 vCPUs (Intel Xeon).", "r²SCAN single point (10 atoms, 98 k-points, spin-polarised): 27 s on 16 vCPUs (Intel Xeon).", "r²SCAN single point with electric field gradients (10 atoms, 98 k-points, spin-polarised, 800 eV cutoff): 91 s on 16 vCPUs (Intel Xeon).", "Together these used 38 vCPU-minutes."]}}